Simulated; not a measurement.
{"formula": "Ag2CdZn3Ga2S8", "space_group": "P1", "property": "orbital make-up of the electronic states", "method": {"name": "r²SCAN, with Löwdin's projections of the states", "program": "our DFT code", "known_error": "In our tests on 61 crystals, our DFT code and VASP agreed within 0.05 eV on a centre and 1 point on a share nine times in ten, but another choice of orbitals often changes a share by 10 to 60% of itself, and typically moves a centre by 0.1 eV, or by 0.3 for an early metal's d and 0.7 for a metal's p."}, "notes": ["Our DFT code projects the states on free atoms' orbitals, made orthogonal by Löwdin's method, and our own script averages over energy, so counts and shares are approximate.", "A shell's centre is the mean energy of the middle 80% of its filled states, over all its element's atoms, and its marks are the means around their 10% and 90% points. Its count includes its share of the bonds, so a formally empty shell has one too.", "In our tests against measurement (in arXiv:1505.05245 and arXiv:2007.11150), r²SCAN put the d states of Zn and Cd 1.6 to 3.2 eV too high.", "Energies are from the valence-band top, and states are counted down to −12 eV, or −17 for Cd 4d, Zn 3d, Ga 4s, Ga 4p and S 3p. A shell may have gaps between its marks, so its centre is a mean and needn't be a level. Weight in a distant band can pull a mark far out, and the centre too.", "The shares of the highest filled and the lowest empty state are means over any states that are degenerate with them. Those within 0.3 eV can differ, since a flatter band nearby can outweigh that state.", "The remaining notes are on the crystal's structure and ground state.", "r²SCAN puts Cu's and Ag's filled d levels too high, so such a compound's gap is typically 0.6 to 1.1 eV too narrow, and can close."], "caution": "Some of these results are doubtful; see the notes after them.", "values": {"filled_shells": {"Ag 4d": {"electrons_per_atom": 9.8, "centre_eV": -2.58, "lower_mark_eV": -3.9, "upper_mark_eV": -0.7}, "Cd 4d": {"electrons_per_atom": 10.0, "centre_eV": -7.96, "lower_mark_eV": -8.1, "upper_mark_eV": -7.4}, "Zn 3d": {"electrons_per_atom": 10.0, "centre_eV": -6.37, "lower_mark_eV": -6.7, "upper_mark_eV": -5.5}, "Ga 4s": {"electrons_per_atom": 0.9, "centre_eV": -8.18, "lower_mark_eV": -13.5, "upper_mark_eV": -4.6}, "Ga 4p": {"electrons_per_atom": 1.7, "centre_eV": null, "lower_mark_eV": null, "upper_mark_eV": -1.9}, "S 3p": {"electrons_per_atom": 5.0, "centre_eV": -2.77, "lower_mark_eV": -5.7, "upper_mark_eV": -0.6}}, "shares_within_0.3_eV_of_the_valence_band_top_percent": {"S 3p": 72, "Ag 4d": 22, "Zn 3d": 2, "Cd 4d": 1, "the rest": 3}, "shares_within_0.3_eV_of_the_conduction_band_bottom_percent": {"Ga 4s": 13, "S 3p": 9, "Ga 4p": 1, "the rest": 78}, "shares_of_the_highest_filled_state_percent": {"S 3p": 76, "Ag 4d": 18, "Zn 3d": 3, "Cd 4d": 1, "the rest": 2}, "shares_of_the_lowest_empty_state_percent": {"Ga 4s": 13, "S 3p": 2, "the rest": 84}}, "structure": {"cell": {"a": 6.422, "b": 6.682, "c": 7.917, "alpha": 90.14, "beta": 90.05, "gamma": 89.85}, "sites": [["Ag", "1a", 0, 0, 0], ["Ag", "1a", 0.488, 0.3205, 0.5145], ["Cd", "1a", 0.9904, 0.5001, 0.2603], ["Zn", "1a", 0.4888, 0.8415, 0.2555], ["Zn", "1a", 0.4868, 0.8332, 0.7582], ["Zn", "1a", 0.9889, 0.4997, 0.7579], ["Ga", "1a", 0.4897, 0.3446, 1.0029], ["Ga", "1a", 0.985, 0.988, 0.5136], ["S", "1a", 0.3423, 0.9649, 0.5085], ["S", "1a", 0.3533, 0.5069, 0.7746], ["S", "1a", 0.3851, 0.505, 0.2426], ["S", "1a", 0.3914, 0.0132, 0.0056], ["S", "1a", 0.844, 0.3526, 0.9932], ["S", "1a", 0.8522, 0.8549, 0.2726], ["S", "1a", 0.8528, 0.8232, 0.7412], ["S", "1a", 0.8839, 0.3141, 0.5239]], "relaxed_in": "r²SCAN", "starting_structure": "a calculated one from the Materials Project"}, "ground_state": {"method": "r²SCAN", "program": "our DFT code", "energy_above_hull_meV_per_atom": 8, "magnetic_order": "none"}, "notes_on_the_results": {"notes": ["Part of Ga 4p lies far down, among the s bands, which pull its lower mark down to −12.8 eV, and can pull its centre too, which comes out at −6.68 eV, so neither is given as a value.", "The rest of the states lies in shells that aren't named, such as most elements' outer s, or in no orbital, as between the atoms. At the conduction-band bottom it is so large that the named shells are a poor description. Most metals' empty p shells aren't projected on, so their neighbours' counts and shares take in part of that weight."]}, "run_times": {"this_property": ["Our DFT code, r²SCAN single point with density of states (16 atoms, 4×4×4 k-mesh, 567-point k-mesh for the density of states): 3.0 min on 16 vCPUs (AMD EPYC)."]}}